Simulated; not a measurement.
{"formula": "RbYSe2", "space_group": "P6_3/mmc", "property": "Bader charges", "method": {"name": "r²SCAN+rVV10, with Bader's analysis of the density", "program": "our DFT code", "known_error": "In our tests on over 100 crystals, our DFT code's and VASP's mean charges of an element differed by 0.01 e in the median, and by about 0.3 e at most, in perchlorates, where our DFT code's match a calculation with all the electrons."}, "notes": ["A Bader charge is not an oxidation state: in a salt it's usually smaller, and in an alloy it also counts how the atoms share the space.", "Our own script averages the atoms' charges, and gives any maximum of the density on a bond between two like atoms of a non-metal or metalloid to those atoms.", "The remaining notes are on the crystal's structure and ground state.", "The gap in r²SCAN+rVV10 is typically 20 to 30% too narrow, by our tests."], "values": {"mean_charges_e": {"Rb": 0.79, "Y": 1.98, "Se": -1.38}, "mean_basin_volumes_Å3": {"Rb": 28.1, "Y": 15.4, "Se": 38.4}}, "structure": {"cell": {"a": 4.195, "c": 15.813}, "sites": [["Rb", "2c", "1/3", "2/3", 0.25], ["Y", "2a", 0, 0, 0], ["Se", "4f", "1/3", "2/3", 0.5989]], "relaxed_in": "r²SCAN+rVV10", "starting_structure": "a calculated one from the Alexandria database"}, "ground_state": {"method": "r²SCAN+rVV10", "program": "our DFT code", "energy_above_hull_meV_per_atom": 0, "magnetic_order": "none"}, "run_times": {"this_property": ["Our DFT code, r²SCAN+rVV10 single point with Bader charges (8 atoms, 243 k-points): 24 s on 4 vCPUs (Intel Xeon)."]}}